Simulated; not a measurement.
{"formula": "HoCoGa", "space_group": "Pnma", "property": "plasma frequency and Fermi velocity", "method": {"name": "r²SCAN", "program": "Our DFT code and BoltzTraP2 26.3.1", "known_error": "In our tests on 28 metals, its plasma frequencies missed the measured ones by 13% in the median and were mostly too high, most of all in the magnets Fe and FeSn, at 1.7 and 2.6 times the measured."}, "notes": ["BoltzTraP2 interpolated the bands from 728 irreducible k-points. The sums over the Fermi surface are at 300 K, without spin–orbit coupling. The plasma frequency is Drude's, unscreened. All electrons are taken to have one mean free path λ, which isn't calculated. Correlations that make electrons heavier are left out.", "These are the figures of the magnetic order that is given, and can change much with that order.", "The remaining notes are on the crystal's structure and ground state.", "Ho is calculated as trivalent, with its 4f electrons held in the core, so their moment and levels are left out. Its PAW file is pslibrary's, regenerated with an added f projector that was set by agreement with VASP.", "r²SCAN puts the magnetic metals Cr, Fe and Co too low in energy beside many of their compounds, so one that has been made can seem unstable, most of all where that element is among its competing phases.", "r²SCAN can give a metal moments that are too large, or that the real one lacks, and can choose the wrong order."], "caution": "The crystal's structure or ground state is in some doubt; see the notes after the results.", "values": {"plasma_frequency_eV": 2.37, "rms_fermi_velocity_1e5_m_per_s": 2.51, "resistivity_times_mean_free_path_1e-16_ohm_m2": 23.9, "lowest_plasma_frequency_eV": 1.82, "highest_plasma_frequency_eV": 2.84, "resistivity_times_mean_free_path_along_best_axis_1e-16_ohm_m2": 17.5, "resistivity_times_mean_free_path_along_worst_axis_1e-16_ohm_m2": 38.4}, "structure": {"cell": {"a": 7.143, "b": 4.395, "c": 6.767}, "sites": [["Ho", "4c", 0.0219, 0.25, 0.195], ["Co", "4c", 0.3461, 0.25, 0.9304], ["Ga", "4c", 0.1945, 0.25, 0.6055]], "relaxed_in": "r²SCAN", "starting_structure": "a calculated one from the Materials Project"}, "ground_state": {"method": "r²SCAN", "program": "our DFT code", "energy_above_hull_meV_per_atom": 19, "magnetic_order_without_4f_moments": "antiferromagnetic"}, "notes_on_the_results": {"notes": ["The plasma frequency is 2.84 eV along b, 2.33 along c and 1.82 along a, with a root mean square of 2.37. On their own k-mesh, these sums have 0.60 states per eV and atom at the Fermi level.", "The resistivity times λ is 17.5 × 10⁻¹⁶ Ω m² along b, 23.7 along c and 38.4 along a, with a harmonic mean of 23.9.", "The remaining notes are on the crystal's structure and ground state.", "Learned potentials relaxed some other structures of this formula and put them higher, and DFT didn't calculate them, so one may still be lower."]}, "run_times": {"this_property": ["Our DFT code, r²SCAN single point with band energies, 6 runs (12 atoms, 400 k-points, spin-polarised): from 39 s to 2.4 min (both of those: bands at 364 k-points) on 16 vCPUs, summing to 6.8 min.", "BoltzTraP2, band interpolation and Boltzmann transport, 3 runs (12 atoms, 14 bands): from 5 s (104 irreducible k-points) to 7 s (728 irreducible k-points) on 4 vCPUs (Intel Xeon), summing to 17 s.", "Together these used 1.8 vCPU-hours."]}}